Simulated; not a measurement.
{"formula": "Ba2Al4Ge3Si", "space_group": "P-4m2", "property": "Bader charges", "method": {"name": "r²SCAN, with Bader's analysis of the density", "program": "our DFT code", "known_error": "In our tests on over 100 crystals, our DFT code's and VASP's mean charges of an element differed by 0.01 e in the median, and by about 0.3 e at most, in perchlorates, where our DFT code's match a calculation with all the electrons."}, "notes": ["Sites are numbered by element in the order of the structure's list, and are given only where an element's atoms differ by 0.05 e or more.", "A Bader charge is not an oxidation state: in a salt it's usually smaller, and in an alloy it also counts how the atoms share the space.", "Our own script averages the atoms' charges, and gives any maximum of the density on a bond between two like atoms of a non-metal or metalloid to those atoms.", "Electrons between the atoms, as in an electride, count as an atom's unless the density has a maximum there."], "structure": {"cell": {"a": 4.76, "c": 10.072}, "sites": [["Ba", "2g", 0, 0.5, 0.2591], ["Al", "1a", 0, 0, 0], ["Al", "1b", 0.5, 0.5, 0], ["Al", "2g", 0, 0.5, 0.6109], ["Ge", "1c", 0.5, 0.5, 0.5], ["Ge", "2g", 0, 0.5, 0.876], ["Si", "1d", 0, 0, 0.5]], "relaxed_in": "r²SCAN", "starting_structure": "a calculated one from the Alexandria database"}, "values": {"mean_charges_e": {"Ba": 1.22, "Al": 1.21, "Ge": -1.86, "Si": -1.72}, "charges_of_unlike_sites_e": {"Al1": 1.0, "Al2": 1.01, "Al3": 1.42, "Ge1": -1.62, "Ge2": -1.98}, "mean_basin_volumes_Å3": {"Ba": 25.9, "Al": 12.8, "Ge": 31.9, "Si": 29.4}}, "ground_state": {"method": "r²SCAN", "program": "our DFT code", "energy_above_hull_meV_per_atom": 129, "magnetic_order": "none"}, "run_times": {"this_property": ["Our DFT code, r²SCAN single point with Bader charges (10 atoms, 384 k-points): 60 s on 4 vCPUs (Intel Xeon)."]}}